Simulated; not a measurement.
{"formula": "PdAs2O6", "space_group": "P-31m", "property": "magnetic ground state among collinear orders", "method": {"name": "r²SCAN", "program": "dft", "known_error": "On insulators without a U in our tests, it told rightly whether a magnet has a net moment or is an antiferromagnet in 124 of 135, missed measured ordered moments by 0.4 μB on average, and gave an order to 9 of 22 that really have none."}, "notes": ["The moments are spins alone, and a site's is that within a sphere whose radius is about 0.4 of its atom's shortest bond."], "caution": "Some of these results are doubtful; see the notes after them.", "values": {"magnetic_order": "antiferromagnetic", "kind_of_order_is_decided_in_this_method": true, "net_moment_μB_per_formula_unit": 0.0, "site_moments_μB": {"Pd": [1.36, -1.36], "O": [0.05, -0.05]}, "list_of_orders": [{"order": "the ground state's order (spins opposed in all of the Pd–Pd pairs at 4.69 Å and none at 4.84 Å)", "energy_meV_per_magnetic_atom": -48}, {"order": "spins opposed in half of the Pd–Pd pairs at 4.69 Å and 2/3 at 4.84 Å", "energy_meV_per_magnetic_atom": -41}, {"order": "spins opposed in none of the Pd–Pd pairs at 4.69 Å and 2/3 at 4.84 Å", "energy_meV_per_magnetic_atom": -33}, {"order": "spins opposed in all of the Pd–Pd pairs at 4.69 Å and 2/3 at 4.84 Å", "energy_meV_per_magnetic_atom": -16.3}, {"order": "parallel spins", "energy_meV_per_magnetic_atom": 0}]}, "structure": {"cell": {"a": 4.842, "c": 4.688}, "sites": [["Pd", "1a", 0, 0, 0], ["As", "2d", "1/3", "2/3", 0.5], ["O", "6k", 0.3719, 0, 0.2838]], "relaxed_in": "r²SCAN", "starting_structure": "a calculated one from the Materials Project"}, "measured": ["The measured magnetic order is antiferromagnetic, in ferromagnetic layers that alternate along c, at 5 K, by neutron diffraction, on a powder (Reehuis et al., arXiv:1204.0102, 2012).", "The measured ordered moment of its Pd atoms is 1.92 μB, at 5 K, by neutron diffraction, on a powder (Reehuis et al., arXiv:1204.0102, 2012).", "A real order can be non-collinear, or repeat over a longer distance than any of the few arrangements that are calculated.", "An ordered moment that is measured by neutrons includes the orbital part, and in an antiferromagnet is lowered by zero-point fluctuations of the spins, while a calculated one is the spin within a sphere."], "ground_state": {"method": "r²SCAN", "program": "dft", "energy_above_hull_meV_per_atom": 0}, "notes_on_the_results": {"notes": ["By their coarse meshes of k-points, the list's energies can be several meV off.", "Spins are opposed in all of the Pd–Pd pairs at 4.69 Å and in none at 4.84 Å. The spins form alternating (001) layers, 4.7 Å apart.", "This is the lowest state found from seven collinear starts. The list's distances and energies, per Pd, are from rougher runs with fewer k-points, on the structure relaxed from parallel spins. With the two compared states relaxed and with the full k-points, this state lies 49 meV per Pd below parallel spins. The list leaves out the state without moments, which lies at +713.", "Without a U, the gap in r²SCAN of a compound with moments on an open d shell can be several times too narrow."]}}